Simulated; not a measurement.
{"step": "Ir(MeCp)* + O* → Ir* + cyclo[C(CH3)(O)CHCHCHCH]*", "abbreviations": {"MeCp": "methylcyclopentadienyl, C6H7"}, "face": "Ir(211)", "about": "Part of a network of reactions for the thermal atomic layer deposition of Ir on itself. The slab was cut from the crystal at rev-vdW-DF2's lattice (a = 3.859 Å), and is 8.5 Å thick, with its lowest 50% of atoms held. It has (111) terraces three atoms wide, between (100) steps. In rev-vdW-DF2's tests of this slab with Cl, CO and an adatom, a finer k-mesh than the energies' moved an energy of adsorption by up to 0.008 eV (0.4%), a wider cell (where the site was the same) by 0.009 eV (0.5%), and more held layers by 0.02 eV (1.2%), where the percentages are of those energies' mean size.", "method": "Plane-wave PAW DFT in our DFT code. rev-vdW-DF2 made the structures and vibrations, from starts that learned potentials proposed, and r²SCAN+rVV10, optB88-vdW and RPBE are single points on those structures. optB88-vdW is close kin to rev-vdW-DF2, so their agreement shows little, and RPBE has no dispersion, so it binds large fragments too weakly. A star marks what is adsorbed. Each fragment is alone in its cell on a clean face, where a film that grows is crowded and rough. Energies are electronic, with no zero-point energy unless they say so. The slab is Ir72, with its lowest 36 atoms held, in a cell of 1.09 nm² by 27.5 Å, with a dipole correction. Its k-mesh is 2×2 shifted for structures and 3×3 shifted for energies, which are extrapolated from a Gaussian smearing of 0.2 eV. Each energy had a search for lower electronic states. rev-vdW-DF2's also tested for a magnet, and the other methods have spin only where it found one. Wavenumbers are with the slab held still, so by the reduced mass the stretch of a bond to one of its atoms is too low, by up to about half where that atom is much the lighter. Reactants and products are each at their lowest found, and apart, from runs that aren't among those timed here. Atoms count as bonded within 1.22 times the sum of their covalent radii plus 0.1 Å, and hollows of different stacking aren't told apart.", "search": "The learned potential PET-MAD began 64 scans, and refined the lowest. Another learned potential climbed from 32 copies of the lowest tops. DFT tried 2 of the lowest paths, and a lower one may exist. Moves between sites and conformers are taken to be faster than the step. One calculator jumped between all these structures, which is the likely cause of any warning on its trajectory's energy.", "known_errors": ["Against 15 barriers of small molecules on Ru, Rh, Ir and NiAl, derived from measurements (three are those of functionals that match molecular beams, one of them RPBE), the mean absolute error was 0.41 eV (46% of the mean size) in rev-vdW-DF2, 0.50 (55%) in r²SCAN+rVV10, 0.35 (39%) in optB88-vdW and 0.16 (18%) in RPBE. On average rev-vdW-DF2 put the 7 from the gas 0.56 eV (77%) too low, the 5 splittings on the surface 0.29 eV (31%) too low and the 3 recombinations 0.28 eV (22%) too high. In rev-vdW-DF2, 29 differences between them of over 0.2 eV (0.87 on average) were 58% off, and 86% had the right sign. So rev-vdW-DF2 missed our pass mark (0.2 eV and 25%, with differences under 50% off and 85% right in sign). RPBE met it. Trends between faces are barely tested. No measured case had a halogen, a precursor or a large ligand, or was on Mo or a silicide.", "In all 26 whole reactions that were checked against tabulated enthalpies (of metal halides, carbonyls and RuO₄), all four methods put the way from the gaseous precursor to the film too far uphill, by a mean 1.6 to 1.9 eV a molecule (47% to 57% of the mean size). Their spread doesn't show this error, and how it's shared among the steps is unknown.", "A random 162 steps were searched again on PET-MAD alone, about three times as hard and from another seed. In rev-vdW-DF2 its top was over 0.1 eV lower (about 14% of a typical barrier) in 24, and that much higher in 11. Only 10 of the lower ones were converged saddles that lead to the products, and those were at most 0.5 eV lower.", "As a test of the program alone, VASP made r²SCAN+rVV10 single points on the same structures for 1099 steps of smaller fragments without spin. Its barriers differed from our DFT code's by a mean 0.004 eV (0.6% of their mean size), and by at most 0.03."], "outcome": "The top is a saddle that was converged on DFT's forces, with a negative curvature along its mode. DFT relaxations from its two sides gave the structures before and after it. Those could stop at 0.05 eV/Å, so either may be a shelf and no true minimum. It's the highest point of a path of several stages, not all of which DFT followed.", "reaction_energy_eV": {"rev-vdW-DF2": 0.86, "r²SCAN+rVV10": 0.93, "optB88-vdW": 0.9, "RPBE": 1.07, "range": "0.21 eV, 22% of their mean size (0.07 eV without RPBE)", "signs": "agree"}, "in_rev-vdW-DF2": {"apart": {"Ir(MeCp)*": "Ir to 5 Ir", "O*": "O to 2 Ir", "Ir*": "Ir to 5 Ir", "cyclo[C(CH3)(O)CHCHCHCH]*": "O to 1 Ir; C to 1 Ir (×4)"}, "along_the_path": {"before": {"eV_against_the_top_on_the_structures_mesh": -1.92, "parting_Ir1–C11_Å": 2.09, "forming_C6–O15_Å": 1.43, "bonded": "Ir to 5 Ir; C to 1 Ir (×2); O to 1 Ir"}, "top": {"eV_against_the_top_on_the_structures_mesh": 0.0, "parting_Ir1–C11_Å": 2.77, "forming_C6–O15_Å": 1.43, "bonded": "Ir to 4 Ir; C to 1 Ir (×2); O to 1 Ir"}, "after": {"eV_against_the_top_on_the_structures_mesh": -0.05, "parting_Ir1–C11_Å": 3.11, "forming_C6–O15_Å": 1.43, "bonded": "Ir to 4 Ir; C to 1 Ir (×2); O to 1 Ir"}}, "at_the_top": {"bonds_to_the_slab_Å": {"Ir1–Ir(s)": [2.44, 2.6, 2.73, 2.8], "C7–Ir(s)": [2.13], "C9–Ir(s)": [2.21], "O15–Ir(s)": [1.94]}, "own_bonds_Å": {"C2–C6": 1.53, "C6–C7": 1.53, "C7–C9": 1.44, "C9–C11": 1.48, "C6–C13": 1.52, "C11–C13": 1.36, "C6–O15": 1.43}, "bader_charge_e": -0.48, "bader_charges_e": {"Ir1": -0.05, "C2": 0.03, "C6": 0.51, "C7": -0.1, "C9": -0.1, "C11": -0.06, "C13": -0.02, "O15": -0.9}, "work_function_eV": {"clean": 5.53, "with_it": 4.57}, "d_band_centre_of_the_bonded_atoms_when_clean_eV": -2.08, "largest_move_of_a_slab_atom_Å": 0.19, "wavenumbers_cm-1": "54i 36 76 79 100 130 154 220 235 258 310 372 390 521 564 596 664 706 739 798 845 868 883 914 922 966 1016 1025 1031 1113 1165 1212 1304 1311 1343 1424 1435 1502 2817 2948 3022 3029 3047 3068 3126", "structure_Å": "Ir1 0.00 0.00 0.85; C2 1.86 -4.80 4.11; H3 1.70 -5.89 4.05; H4 2.88 -4.62 4.49; H5 1.13 -4.36 4.80; C6 1.71 -4.20 2.71; C7 0.28 -4.35 2.18; H8 -0.26 -5.28 2.40; C9 -0.36 -3.06 2.21; H10 -1.41 -2.91 2.45; C11 0.68 -2.07 2.56; H12 0.46 -1.00 2.76; C13 1.87 -2.68 2.76; H14 2.83 -2.20 2.98; O15 2.70 -4.84 1.89; Ir(s) -0.49 -0.17 -1.54; Ir(s) -0.12 2.37 -0.63; Ir(s) 2.02 0.65 -0.65; Ir(s) -1.86 -1.81 0.02; Ir(s) 0.15 -3.71 0.16; Ir(s) 2.31 -5.43 0.09"}}, "run_times": ["a search for a fragment's poses with the learned potential PET-MAD (86 atoms): 836 s on 16 vCPUs (Intel Xeon).", "a search for a step's saddles with the learned potential PET-MAD (87 atoms): 6,340 s on 16 vCPUs (Intel Xeon).", "rev-vdW-DF2 search for a saddle and its ends in our DFT code, with the learned potential PET-MAD choosing the steps (87 atoms): 1,206 s on 16 vCPUs (AMD EPYC).", "rev-vdW-DF2 relaxation of a slab in our DFT code (72 atoms): 37 s on 16 vCPUs (AMD EPYC).", "rev-vdW-DF2 single point on a slab in our DFT code, with a search for lower electronic states, 3 runs (72 to 87 atoms): 43 to 546 s each on 16 vCPUs (AMD EPYC).", "r²SCAN+rVV10 single point on a slab in our DFT code, with a search for lower electronic states, 2 runs (72 to 87 atoms): 190 to 302 s each on 16 vCPUs (AMD EPYC).", "optB88-vdW single point on a slab in our DFT code, with a search for lower electronic states, 2 runs (72 to 87 atoms): 63 to 76 s each on 16 vCPUs (AMD EPYC).", "RPBE single point on a slab in our DFT code, with a search for lower electronic states, 2 runs (72 to 87 atoms): 53 to 243 s each on 16 vCPUs (AMD EPYC, Intel Xeon).", "searches for saddles and their ends with a learned potential, and not DFT (87 atoms): 31 s on one shared H100.", "rev-vdW-DF2 force constants of an adsorbate by finite differences in our DFT code, 3 runs (87 atoms): 525 to 782 s each on 16 vCPUs (AMD EPYC, Intel Xeon)."]}